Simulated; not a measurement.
{"material": "amorphous Ge₄₉In₂₀Se₃₁", "family": "selector and phase-change alloys", "design": {"base": "Ge", "second": "Se", "second_percent": 31, "third": "In", "third_percent": 20, "fourth": null, "fourth_percent": 0}, "nominal_atomic_percent": {"Ge": 49.0, "In": 20.0, "Se": 31.0}, "method": "One cell of this glass, which learned potentials quenched from the melt and DFT then relaxed. One cell's values scatter about the glass's. The melts were cooled under a load, which was chosen to bring six trial glasses near their measured densities. So fast a quench leaves more disorder than a real glass has, and the composition may really crystallise or unmix. The cells were relaxed in r²SCAN+rVV10 at one k-point, without spin, first by VASP and then more tightly by our DFT code, which moved this cell's atoms by up to 0.07 Å. The density, the neighbours, the spectrum and HSE06's levels are our DFT code's, of the cells as it left them. The moduli, the formation energy and any dielectric constant are VASP's, of the cells as VASP had left them. A cell counts as relaxed if no force is over 0.15 eV/Å. A learned potential proposes how the ions follow a strain or a field, and directions in which it slides are pinned. That can leave one cell's modulus a fifth too high. The moduli are Voigt's averages, an upper bound. Neighbours are counted within 0.4 Å of the sum of their covalent radii but not across four-membered rings, and their means are over the atoms. The mean bond length averages each kind of bond's median. The formation energy is from the elements' crystals and molecules, whose runs had their own cutoff and k-meshes, with no correction. The electrons' responses are plain r²SCAN's. The spectrum is our DFT code's, of independent electrons on a 2×2×2 mesh, with the empty bands raised by HSE06's shift. Tauc's line is fitted where α is 100,000 to 400,000 per cm. The index is at 1550 nm, from that spectrum alone. The index leaves out the defects' absorption, below the Tauc gap or under 0.25 eV in r²SCAN. A nearly gapless cell's index can be a fifth from the others'. In plain r²SCAN this cell's gap is 0.33 eV at Γ, but it has none on the spectrum's mesh, so a gap at Γ overstates its band gap.", "check_against_measurements": {"summary": "Against measurements on chalcogenide films and glasses, this method's mean error, and its root-mean-square error in a change, were: density 3% low and 4% (32 cases, and 1 with no value); Young's modulus 14% low and 20% (32 cases); index 7% high and 11% (18 cases); dielectric constant κ 4% high and 24% (8 cases, and 2 with no value); Tauc gap 22% low and 29% (27 cases). Over amorphous materials of all sorts, they were 1% high and 2% for 50 bond lengths, and 1% high and 13% for 53 coordination numbers. Between like materials the Tauc gap did no better than predicting no change. There were too few cases to judge dielectric constant κ. No formation energy or thermal conductivity was compared. The check didn't have our DFT code's relaxation, spectra and levels, so the errors with those are untested.", "properties": {"density": {"bar": "met", "least_change_taken_as_resolved": "10%"}, "Young's modulus": {"bar": "missed, with an error in a change of 20%, against a bar of 13% and 44% for predicting no change", "least_change_taken_as_resolved": "22%"}, "refractive index": {"bar": "missed, with an error in a change of 11%, against a bar of 3.5% and 22% for predicting no change", "least_change_taken_as_resolved": "13%"}, "mean bond length": {"bar": "missed, with an error in a change of 2.7% among films, against a bar of 2% and 22% for predicting no change", "least_change_taken_as_resolved": "4%"}, "mean coordination number": {"bar": "missed, with an error in a change of 13% (15% among films), against a bar of 10% and 69% for predicting no change", "least_change_taken_as_resolved": "17%"}}, "failed": {"Tauc gap, between like materials": "an error in a change of 29%, against a bar of 9% and 24% for predicting no change"}}, "atoms_in_the_cell": {"Ge": 49, "In": 20, "Se": 31}, "density_g_per_cm3": 5.423, "youngs_modulus_gpa": null, "mean_coordination": 3.64, "mean_bond_length_angstrom": 2.599, "formation_energy_ev_per_atom": -0.126, "refractive_index": null, "bulk_modulus_gpa": null, "shear_modulus_gpa": null, "hse06_gap_between_levels_at_gamma_ev": 0.483, "failures": ["It gave no response to a field. As VASP had left it, its gap in r²SCAN is under 0.25 eV, which is too narrow for a finite field."], "structure_from_the_learned_potential": {"cubic_cell_side_angstrom": 13.688, "positions_angstrom": {"Ge": [[7.661, 1.381, 10.772], [7.213, 13.245, 7.436], [10.868, 10.768, 6.087], [2.334, 2.937, 8.387], [10.285, 0.112, 3.233], [13.617, 6.295, 9.234], [10.41, 2.619, 2.802], [5.892, 0.844, 4.469], [5.194, 6.354, 6.027], [9.84, 5.617, 6.003], [2.801, 1.411, 2.882], [1.592, 12.463, 0.887], [4.78, 2.577, 8.316], [5.146, 0.668, 6.787], [8.383, 0.973, 13.073], [5.21, 1.409, 10.572], [9.909, 8.83, 13.637], [8.354, 4.937, 8.003], [6.166, 4.267, 7.042], [8.874, 2.723, 9.047], [2.371, 4.71, 3.854], [12.976, 11.406, 0.822], [0.885, 0.941, 4.412], [3.576, 6.529, 12.276], [7.391, 12.739, 9.796], [9.712, 10.05, 2.163], [1.589, 2.39, 10.728], [3.375, 10.835, 0.005], [8.92, 4.168, 4.14], [9.583, 12.526, 12.984], [10.726, 12.23, 1.422], [3.501, 2.068, 12.252], [10.745, 9.028, 4.283], [0.388, 3.327, 4.23], [8.501, 10.407, 12.329], [7.28, 2.819, 5.313], [7.661, 5.502, 2.544], [12.575, 3.762, 2.38], [10.03, 2.511, 0.333], [6.204, 7.119, 3.86], [1.609, 1.073, 6.812], [2.124, 1.212, 0.5], [0.106, 2.752, 0.381], [8.687, 10.661, 9.838], [5.757, 7.962, 9.895], [12.233, 9.508, 13.146], [2.698, 6.211, 5.772], [8.659, 1.471, 6.901], [1.378, 5.07, 7.556]], "In": [[10.719, 7.574, 10.771], [1.488, 11.926, 3.591], [8.171, 9.045, 7.729], [0.492, 13.652, 10.63], [7.849, 12.969, 3.756], [9.619, 6.419, 0.99], [6.033, 10.199, 13.355], [0.725, 7.889, 2.137], [13.321, 10.101, 7.081], [11.921, 4.674, 10.7], [4.407, 7.121, 1.954], [11.133, 0.59, 7.171], [6.166, 3.538, 1.472], [12.223, 6.805, 5.299], [2.496, 11.787, 9.855], [0.915, 8.229, 10.834], [11.61, 12.822, 11.281], [5.714, 9.794, 4.445], [6.711, 4.59, 11.339], [3.05, 10.551, 5.567]], "Se": [[12.114, 7.708, 7.986], [1.169, 7.923, 4.975], [7.689, 11.337, 5.999], [2.111, 5.652, 1.677], [12.48, 9.987, 10.818], [4.355, 5.974, 9.979], [13.138, 4.237, 6.258], [11.991, 6.092, 2.516], [3.051, 9.599, 11.554], [4.359, 4.123, 13.201], [9.981, 4.575, 12.748], [4.273, 13.244, 3.05], [11.183, 2.372, 9.586], [5.48, 8.386, 7.426], [12.022, 1.314, 13.427], [8.738, 7.761, 5.453], [13.541, 7.512, 13.281], [7.273, 10.761, 2.264], [5.059, 12.651, 10.647], [5.748, 7.358, 13.298], [8.124, 6.808, 9.565], [2.054, 9.748, 8.072], [0.522, 4.159, 12.076], [4.282, 3.252, 3.601], [13.567, 13.485, 7.921], [6.573, 0.971, 0.924], [11.771, 12.828, 4.901], [10.449, 12.165, 8.974], [3.026, 9.423, 1.965], [3.26, 12.964, 7.159], [13.058, 10.047, 2.858]]}}, "structure_relaxed_by_dft": {"cubic_cell_side_angstrom": 13.649, "positions_angstrom": {"Ge": [[7.643, 1.335, 10.745], [7.153, 13.335, 7.318], [10.721, 10.499, 5.969], [2.38, 3.009, 8.415], [9.805, 13.645, 3.272], [0.073, 6.197, 9.368], [10.373, 2.467, 2.941], [6.097, 1.393, 4.546], [5.256, 6.463, 6.026], [9.972, 5.577, 6.06], [3.1, 1.107, 2.863], [1.482, 12.394, 1.089], [4.802, 2.651, 8.381], [5.097, 0.835, 6.731], [8.483, 0.747, 12.964], [5.191, 1.426, 10.596], [9.84, 8.653, 13.356], [8.482, 5.049, 8.169], [6.244, 4.454, 7.255], [8.916, 2.745, 9.17], [2.646, 4.647, 3.931], [12.875, 11.306, 0.817], [1.129, 1.125, 4.394], [3.586, 6.617, 12.192], [7.298, 12.727, 9.659], [9.641, 9.872, 2.028], [1.556, 2.417, 10.719], [3.368, 10.893, 0.221], [9.025, 4.244, 4.121], [9.678, 12.304, 12.884], [10.614, 12.115, 1.48], [3.467, 2.119, 12.256], [10.751, 8.799, 4.107], [0.549, 3.507, 4.291], [8.418, 10.318, 12.196], [7.459, 3.09, 5.541], [7.633, 5.52, 2.548], [12.556, 3.656, 2.503], [9.957, 2.336, 0.484], [6.277, 7.196, 3.829], [1.71, 1.158, 6.812], [2.14, 1.134, 0.556], [0.144, 2.718, 0.489], [8.508, 10.62, 9.716], [5.91, 8.111, 9.816], [12.156, 9.499, 12.972], [2.755, 6.245, 5.785], [8.71, 1.581, 7.002], [1.477, 5.146, 7.588]], "In": [[10.779, 7.477, 10.749], [1.003, 12.058, 3.821], [8.358, 9.503, 7.265], [0.459, 0.017, 10.48], [7.042, 13.128, 2.962], [9.591, 6.298, 0.939], [5.968, 10.217, 13.304], [0.676, 7.739, 2.06], [12.877, 10.124, 7.624], [11.718, 4.672, 10.741], [4.452, 7.052, 1.921], [11.085, 0.509, 7.167], [6.501, 3.395, 1.145], [12.329, 6.762, 5.351], [2.426, 11.742, 9.927], [1.024, 8.268, 10.74], [11.535, 13.012, 11.154], [5.33, 9.889, 4.473], [6.587, 4.568, 11.045], [2.612, 10.443, 5.542]], "Se": [[12.075, 7.518, 8.1], [1.197, 7.917, 4.998], [7.404, 11.553, 5.695], [2.188, 5.578, 1.756], [12.688, 10.16, 10.707], [4.389, 6.189, 9.858], [13.179, 4.179, 6.394], [11.921, 5.968, 2.456], [3.062, 9.68, 11.641], [4.398, 4.173, 13.122], [9.72, 4.326, 12.816], [4.208, 12.626, 2.916], [11.168, 2.195, 9.833], [5.653, 8.512, 7.359], [12.045, 1.214, 13.57], [8.777, 7.631, 5.401], [13.466, 7.523, 13.13], [7.21, 10.508, 2.149], [4.993, 12.628, 10.606], [5.777, 7.408, 13.227], [8.188, 6.846, 9.767], [1.839, 9.79, 8.138], [0.463, 4.149, 12.099], [4.735, 2.883, 3.264], [13.565, 13.463, 7.781], [6.438, 0.654, 0.529], [11.434, 12.672, 4.894], [10.371, 12.104, 8.913], [2.994, 9.306, 2.014], [3.293, 12.983, 7.165], [12.983, 9.899, 2.815]]}}, "structure_as_vasp_had_left_it": {"cubic_cell_side_angstrom": 13.67, "positions_angstrom": {"Ge": [[7.651, 1.34, 10.771], [7.158, 13.359, 7.328], [10.727, 10.521, 5.965], [2.372, 3.003, 8.431], [9.822, 0.0, 3.282], [0.068, 6.195, 9.375], [10.39, 2.474, 2.951], [6.091, 1.414, 4.553], [5.277, 6.471, 6.044], [9.996, 5.581, 6.081], [3.095, 1.101, 2.873], [1.486, 12.413, 1.08], [4.8, 2.653, 8.399], [5.097, 0.838, 6.743], [8.476, 0.747, 12.999], [5.195, 1.432, 10.618], [9.867, 8.681, 13.38], [8.498, 5.061, 8.193], [6.252, 4.464, 7.286], [8.924, 2.747, 9.189], [2.644, 4.652, 3.937], [12.897, 11.327, 0.824], [1.119, 1.11, 4.404], [3.598, 6.645, 12.213], [7.309, 12.751, 9.673], [9.659, 9.901, 2.026], [1.545, 2.41, 10.739], [3.375, 10.903, 0.225], [9.043, 4.254, 4.134], [9.688, 12.332, 12.901], [10.632, 12.146, 1.479], [3.467, 2.13, 12.274], [10.777, 8.82, 4.097], [0.55, 3.497, 4.294], [8.439, 10.336, 12.21], [7.461, 3.109, 5.554], [7.647, 5.533, 2.563], [12.577, 3.664, 2.503], [9.956, 2.341, 0.492], [6.305, 7.212, 3.851], [1.702, 1.147, 6.828], [2.142, 1.138, 0.557], [0.139, 2.72, 0.487], [8.519, 10.64, 9.731], [5.922, 8.133, 9.832], [12.191, 9.522, 12.991], [2.776, 6.246, 5.8], [8.713, 1.589, 7.012], [1.479, 5.144, 7.596]], "In": [[10.824, 7.519, 10.757], [1.027, 12.054, 3.823], [8.365, 9.511, 7.278], [0.458, 13.652, 10.518], [7.049, 13.145, 2.985], [9.603, 6.315, 0.938], [5.978, 10.227, 13.314], [0.677, 7.731, 2.054], [12.883, 10.167, 7.649], [11.714, 4.686, 10.767], [4.475, 7.051, 1.931], [11.093, 0.506, 7.189], [6.511, 3.4, 1.15], [12.355, 6.774, 5.35], [2.44, 11.761, 9.933], [1.031, 8.292, 10.718], [11.533, 13.096, 11.162], [5.343, 9.909, 4.47], [6.605, 4.586, 11.061], [2.627, 10.446, 5.549]], "Se": [[12.098, 7.53, 8.106], [1.225, 7.914, 4.996], [7.417, 11.579, 5.7], [2.206, 5.557, 1.75], [12.716, 10.191, 10.722], [4.393, 6.215, 9.872], [13.204, 4.175, 6.397], [11.947, 5.981, 2.456], [3.085, 9.688, 11.663], [4.415, 4.182, 13.129], [9.703, 4.323, 12.835], [4.208, 12.639, 2.924], [11.182, 2.182, 9.839], [5.66, 8.53, 7.367], [12.051, 1.219, 13.594], [8.804, 7.637, 5.406], [13.493, 7.538, 13.133], [7.224, 10.515, 2.151], [5.007, 12.651, 10.632], [5.803, 7.411, 13.244], [8.209, 6.869, 9.784], [1.849, 9.793, 8.152], [0.456, 4.152, 12.119], [4.712, 2.903, 3.274], [13.586, 13.458, 7.799], [6.427, 0.648, 0.537], [11.456, 12.697, 4.899], [10.398, 12.099, 8.918], [3.001, 9.313, 2.018], [3.295, 12.997, 7.178], [13.011, 9.916, 2.821]]}}, "electronic_dielectric_constant": null, "notes_on_the_results": {"why_null": "Values of refractive_index that aren't known to be sound are left out. Values of youngs_modulus_gpa, bulk_modulus_gpa and shear_modulus_gpa that aren't known to be sound are left out."}, "run_times": ["melt and quench on a learned NEP in LAMMPS, and an anneal on PET-MAD-S 1.6, 6 runs (100 atoms): 989 to 1,045 s each on 4 vCPUs (AMD EPYC).", "r²SCAN+rVV10 relaxation in our DFT code, 6 runs (100 atoms): 71 to 263 s each on 8 vCPUs (AMD EPYC).", "r²SCAN optical spectrum and HSE06 levels in our DFT code, 6 runs (100 atoms): 97 to 234 s each on 16 vCPUs (AMD EPYC, Intel Xeon)."]}